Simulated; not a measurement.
{"formula": "C7H7Br", "space_group": "P2_1", "property": "relaxed structure and formation energy", "method": {"name": "r²SCAN+rVV10", "program": "dft", "known_error": "On molecular and organic crystals with hydrogen in our tests, none with a Hubbard U, it put 14 formation energies 0.1 eV per atom below their measured enthalpies, and made volumes 5% too small, on average. Its competing phases and elements may have used any of our builds. Put on one zero, their energies agreed within 0.13 meV per atom in nine of ten, but about one magnetic run in fifty ended in another state."}, "notes": ["The hull is built from a list of measured and predicted phases of these elements, in the same method. Most of those were relaxed by a learned potential and then loosely by DFT, which in a few left the potential's cell as it was.", "The formation energy leaves out zero-point energy, which matters with so much hydrogen.", "The cohesive energy is relative to free atoms, and not to free molecules.", "An organic compound can lie far above the hull and still keep, since its bonds change only over high barriers.", "A label such as C1 counts that element's sites, in the structure's order.", "The formation energy is relative to graphite, H₂ molecules and solid Br₂.", "Our list of phases has no other structure of this formula, so none was compared.", "In a crystal of molecules, the gap in r²SCAN+rVV10 was typically 35 to 45% narrower than by G₀W₀ in our tests."], "values": {"formation_energy_eV_per_atom": -0.042, "energy_above_hull_meV_per_atom": 122, "cohesive_energy_eV_per_atom": 4.83, "band_gap_eV": 3.59, "gap_is_direct": false, "least_direct_gap_eV": 3.88, "density_g_per_cm3": 1.82, "volume_Å3_per_atom": 10.4, "magnetic_order": "none", "dimensions_of_bonding": 0, "is_polar": true, "nearest_neighbours_Å": {"C–H": 1.08, "C–C": 1.39, "C–Br": 2.01}, "neighbours": {"C1, C2, C3, C4 and C5": "1 H at 1.08 to 1.09 Å and 2 C at 1.39 to 1.40 Å (C–C–C 120°)", "C6": "3 C (1 at 1.39, 1 at 1.40 and 1 at 1.48 Å)", "C7": "2 H at 1.09 Å (110° apart), 1 C at 1.48 Å and 1 Br at 2.01 Å (C–C–Br 110°)", "H1, H2, H3, H4, H5, H6 and H7": "1 C at 1.08 to 1.09 Å", "Br": "1 C at 2.01 Å"}, "lowest_mixture_of_other_formulas": [{"formula": "CH4", "space_group": "I-43m", "share_of_atoms": 0.5, "formation_energy_eV_per_atom": -0.258, "structure_is_from": "the Materials Project"}, {"formula": "C", "share_of_atoms": 0.367}, {"formula": "HBr", "space_group": "Cmc2_1", "share_of_atoms": 0.133, "formation_energy_eV_per_atom": -0.264, "structure_is_from": "the Materials Project"}], "energy_above_that_mixture_meV_per_atom": 122}, "measured": ["Measured at 150 K: a = 4.592 Å, b = 7.737 Å, c = 9.507 Å and β = 94.21° (Nayak et al., CrystEngComm, 2010; COD 7238221). The relaxed volume is 7.4% smaller. In the measured cell, the relaxed fractional coordinates put every atom but H within 0.11 Å of its measured place, and every H within 0.29 Å. A measured place of H is often rough, above all where it was found with X-rays, which hardly see H and put it too near the atom that it is bonded to.", "Measured: volume 11.23 Å³/atom (150 K, diffraction)."], "structure": {"cell": {"a": 4.42, "b": 7.616, "c": 9.304, "beta": 95.1}, "sites": [["C", "2a", -0.0018, 0, 0.1764], ["C", "2a", 0.0285, 0.4705, 0.6778], ["C", "2a", 0.1369, 0.0729, 0.4254], ["C", "2a", 0.1891, 0.1313, 0.1336], ["C", "2a", 0.33, 0.2029, 0.3828], ["C", "2a", 0.3571, 0.2334, 0.2365], ["C", "2a", 0.4381, 0.8727, 0.8092], ["H", "2a", 0.113, 0.0521, 0.5392], ["H", "2a", 0.1334, 0.422, 0.9041], ["H", "2a", 0.1806, 0.3694, 0.6455], ["H", "2a", 0.2086, 0.1545, 0.0198], ["H", "2a", 0.2262, 0.883, 0.7409], ["H", "2a", 0.3939, 0.8631, 0.9221], ["H", "2a", 0.4628, 0.2813, 0.463], ["Br", "2a", 0.37, 0.6095, 0.2083]], "relaxed_in": "r²SCAN+rVV10", "before_relaxation": {"source": "a measured one from the Crystallography Open Database", "space_group": "P2_1", "cell": {"a": 4.592, "b": 7.737, "c": 9.507, "beta": 94.21}, "sites": [["C", "2a", 0.004, 0, 0.1739], ["C", "2a", 0.023, 0.466, 0.6872], ["C", "2a", 0.126, 0.0699, 0.4155], ["C", "2a", 0.192, 0.1312, 0.1359], ["C", "2a", 0.312, 0.1925, 0.3781], ["C", "2a", 0.3514, 0.2299, 0.2374], ["C", "2a", 0.45, 0.865, 0.806], ["H", "2a", 0.0956, 0.0536, 0.5113], ["H", "2a", 0.1038, 0.4358, 0.8959], ["H", "2a", 0.1399, 0.3737, 0.6603], ["H", "2a", 0.2119, 0.1533, 0.0398], ["H", "2a", 0.2665, 0.8597, 0.7468], ["H", "2a", 0.4061, 0.8456, 0.9041], ["H", "2a", 0.4189, 0.2552, 0.4491], ["Br", "2a", 0.3705, 0.5946, 0.2116]]}}, "notes_on_the_results": {"notes": ["DFT reaches this structure both by itself and after a learned potential has taken the relaxation's first steps. No distortion of lower symmetry was looked for, except any that an order of spins or orbitals brings, so the crystal may be unstable against one.", "Its volume ends 7% smaller than in the measured structure from which it began. The calculation leaves out thermal and zero-point expansion.", "The strongest bonds, judged by their lengths, form separate C₇H₇Br groups, and the shortest contact between those is H–H at 2.29 Å. Between atoms other than H it is C–Br at 3.40 Å.", "No moments survive from a start with parallel spins.", "The band gap is indirect, from the zone-boundary point k = (0.5, 0.5, 0) to the zone-boundary point k = (0, 0, 0.5). The least direct gap lies at the zone-boundary point k = (0.5, 0.5, 0). Here k is in the reciprocal axes of the conventional cell."]}, "run_times": {"relaxation_and_ground_state": ["The learned potential PET-MAD, first guess at the structure, which DFT may not use (30 atoms): 20 s on 4 vCPUs (AMD EPYC).", "r²SCAN+rVV10 single point, 2 runs (30 atoms, spin-polarised): 9 s (30 k-points) and 10 s (36 k-points) on 16 vCPUs (AMD EPYC).", "r²SCAN+rVV10 relaxation, 4 runs (30 atoms): from 8 s (24 k-points, 9 steps) to 21 s (30 k-points, 12 steps) on 16 vCPUs (AMD EPYC), summing to 53 s.", "r²SCAN+rVV10 single point with band energies, 2 runs (30 atoms, 45 k-points): 10 s (bands at 35 k-points) and 17 s (bands at 87 k-points) on 16 vCPUs (AMD EPYC).", "Together these used 28 vCPU-minutes."]}}